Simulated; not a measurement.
{"formula": "LaNiPt", "space_group": "P-6m2", "property": "relaxed structure and formation energy", "method": {"name": "r²SCAN", "program": "our DFT code", "known_error": "On magnetic metals in our tests, it missed measured formation enthalpies by 0.08 eV per atom and volumes by 2% on average. Its competing phases and elements may have used any of our builds. Put on one zero, their energies agreed within 0.13 meV per atom in nine of ten, but about one magnetic run in fifty ended in another state."}, "notes": ["A learned potential took the relaxation's first steps, and DFT finished it. No distortion of lower symmetry was looked for, except any that an order of spins or orbitals brings, so the crystal may be unstable against one.", "The values with spin–orbit coupling rest on a further run, with no atom moved and the spins started along c. All the others leave it out. In our tests on six compounds, our DFT code and VASP differed by 0.01 eV per atom on average in the coupling's effect on the formation energy.", "The hull is built from a list of measured and predicted phases of these elements, in the same method. Most of those were relaxed by a learned potential and then loosely by DFT, which in a few left the potential's cell as it was.", "In our tests the cohesive energies of 22 transition metals missed by 0.4 eV per atom on average, and a compound carries its elements' errors in proportion.", "The states at the Fermi level are averaged over about 0.1 eV.", "The formation energy is relative to double hcp La, ferromagnetic fcc Ni and fcc Pt.", "Our list of phases has no other structure of this formula, so none was compared.", "r²SCAN can give a metal moments that are too large, or that the real one lacks, and can choose the wrong order."], "structure": {"cell": {"a": 4.238, "c": 4.077}, "sites": [["La", "1a", 0, 0, 0], ["Ni", "1d", "1/3", "2/3", 0.5], ["Pt", "1f", "2/3", "1/3", 0.5]], "relaxed_in": "r²SCAN", "before_relaxation": {"source": "a calculated one from the Alexandria database", "space_group": "P-6m2", "cell": {"a": 4.297, "c": 4.003}, "sites": [["La", "1a", 0, 0, 0], ["Ni", "1d", "1/3", "2/3", 0.5], ["Pt", "1f", "2/3", "1/3", 0.5]]}}, "values": {"formation_energy_eV_per_atom": -0.791, "energy_above_hull_meV_per_atom": 68, "cohesive_energy_eV_per_atom": 5.55, "band_gap_eV": 0.0, "states_at_fermi_level_per_eV_per_atom": 0.47, "unenhanced_sommerfeld_coefficient_mJ_per_K2_per_mol_of_atoms": 1.1, "density_g_per_cm3": 10.28, "volume_Å3_per_atom": 21.14, "magnetic_order": "antiferromagnetic", "kind_of_order_is_decided_in_this_method": true, "net_moment_μB_per_formula_unit": 0.0, "formation_energy_with_spin_orbit_eV_per_atom": -0.776, "band_gap_with_spin_orbit_eV": 0.0, "states_at_fermi_level_with_spin_orbit_per_eV_per_atom": 0.58, "dimensions_of_bonding": 3, "is_polar": false, "nearest_neighbours_Å": {"Ni–Pt": 2.45, "La–Ni": 3.18}, "neighbours": {"La": "6 Ni at 3.18 Å and 6 Pt at 3.18 Å", "Ni": "3 Pt at 2.45 Å and 6 La at 3.18 Å", "Pt": "3 Ni at 2.45 Å and 6 La at 3.18 Å"}, "lowest_mixture_of_other_formulas": [{"formula": "LaPt", "space_group": "Cmcm", "share_of_atoms": 0.5, "formation_energy_eV_per_atom": -1.273, "structure_is_from": "the Materials Project"}, {"formula": "LaNi4Pt", "space_group": "Cmmm", "share_of_atoms": 0.5, "formation_energy_eV_per_atom": -0.446, "structure_is_from": "the Materials Project"}], "energy_above_that_mixture_meV_per_atom": 68}, "run_times": {"relaxation_and_ground_state": ["The learned potential PET-OMat, first guess at the structure, which DFT may not use (3 atoms): 9 s on 4 vCPUs (AMD EPYC).", "Our DFT code, r²SCAN single point, 8 runs: from 6 s (3 atoms, 162 k-points, spin-polarised) to 25 s (6 atoms, 500 k-points, spin-polarised, light settings) on 4 vCPUs (AMD EPYC), summing to 1.7 min.", "Our DFT code, r²SCAN single point, 3 runs (spin-polarised): from 13 s to 21 s (both of those: 12 atoms, 360 k-points, light settings) on 16 vCPUs (AMD EPYC), summing to 48 s.", "Our DFT code, r²SCAN relaxation (3 atoms, 9×9×9 k-mesh, spin-polarised, 4 steps): 16 s on 4 vCPUs (AMD EPYC).", "Our DFT code, r²SCAN relaxation (3 atoms, 16×16×16 k-mesh, spin-polarised, 4 steps): 18 s on 16 vCPUs (AMD EPYC).", "Our DFT code, r²SCAN single point with band energies (6 atoms, 2,048 k-points, bands at 158 k-points, spin-polarised): 19 s on 16 vCPUs (AMD EPYC).", "Our DFT code, r²SCAN single point with density of states (6 atoms, 196 k-points, 1,568-point k-mesh for the density of states, spin-polarised): 23 s on 4 vCPUs (AMD EPYC).", "Our DFT code, r²SCAN+SOC single point with density of states (6 atoms, 196 k-points, 1,568-point k-mesh for the density of states): 20 s on 16 vCPUs (AMD EPYC).", "Together these used 38 vCPU-minutes."]}}